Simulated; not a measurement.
{"material": "amorphous Al₀.₅La₀.₅O₀.₉₁N₀.₃₉ on GaN", "family": "amorphous insulators on GaN and silicon carbide", "design": {"channel": "GaN", "host": "Al", "guest": "La", "share": 0.5, "nitrogen": 0.3}, "what": "one cell of amorphous Al₀.₅La₀.₅O₀.₉₁N₀.₃₉", "formula": "Al23La23N18O42", "method": "Quenched from the melt with the learned potential PET-MAD, which also gave the vibrations, and relaxed with its cell in r²SCAN (our DFT code). The gap with vibrations is from one snapshot, so its difference from the gap at rest is noisy. A gap is at Γ. It passes over one filled level for every 20 anions, and up to as many empty ones that are spread over fewer than ten atoms. The optical permittivity is from r²SCAN in VASP.", "check_against_measurements": {"summary": "Barriers for holes were compared with 18 photoemission values from three groups, mostly of simple oxides on GaN. A change of insulator within one group's values was 0.63 eV off, against 1.03 eV for predicting no change, but among the metal oxides alone it was hardly better than predicting no change. Barriers for electrons failed the same check (1.6 eV off, no better than no change), and oxynitrides, the interface's own dipole and the other properties are unchecked.", "properties": {"barrier for holes": {"bar": "missed, with an error in a change of 0.63 eV, where 0.5 was allowed and predicting no change gives 1.03", "least_change_taken_as_resolved": "0.65 eV"}}, "failed": {"barrier for electrons": "an error in a change of 1.63 eV, against a bar of 0.50 and 1.60 for predicting no change"}}, "known_limit": "Against 12 measured cases on GaN and SiC, ten of this method's conduction edges were within about 0.8 eV, as often high as low. MgO's was about 3 eV too low, and that of an oxide of Al and Ti 1.5 eV too high. So a change in the barrier for electrons between insulators was no better than predicting none.", "caveats": ["By our own rule, a cell is partly crystallised if its cations' strongest Bragg peak is over half a perfect crystal's. Glassy ones have 0.15 to 0.4 of it, and some lie between.", "The hybrid's gaps of these glasses can miss those of real films by about 2 eV either way. Silica's is 9.9 eV against a measured 8.9 (Afanas'ev and Stesmans, 2000), and MgO's barriers on GaN are 2.3 eV for holes and 0.1 for electrons, against a measured 1.2 and 2.8 (Supardan and colleagues, 2019)."], "quench_ps": 13.8, "partly_crystallised": false, "density_g_cm3": 4.797, "optical_permittivity_zz": 4.079, "gap_ev": {"r2scan": 2.659, "hse06": 3.457, "dielectric_dependent_pbe0": 4.145, "dielectric_dependent_pbe0_with_vibrations": 3.929}, "cations": {"Al": {"anions_around": 4.0, "median_bond_angstrom": 1.805}, "La": {"anions_around": 6.174, "median_bond_angstrom": 2.526}}, "largest_force_left_ev_angstrom": 0.033, "structure_from_learned_potential": {"lattice_angstrom": [[11.796, 0.0, 0.0], [0.0, 11.796, 0.0], [0.0, 0.0, 11.796]], "sites_fractional": [["O", 0.0231, 0.5144, 0.8027], ["La", 0.8857, 0.0831, 0.5964], ["O", 0.1307, 0.1839, 0.2842], ["La", 0.809, 0.962, 0.883], ["O", 0.287, 0.57, 0.5262], ["O", 0.9137, 0.6597, 0.6378], ["Al", 0.5588, 0.7714, 0.4058], ["Al", 0.4196, 0.3676, 0.4376], ["La", 0.8196, 0.29, 0.8882], ["Al", 0.1245, 0.0415, 0.3377], ["Al", 0.8643, 0.7856, 0.7128], ["Al", 0.314, 0.7034, 0.4714], ["Al", 0.6155, 0.5622, 0.5613], ["N", 0.119, 0.382, 0.5883], ["O", 0.2232, 0.9892, 0.6972], ["O", 0.1701, 0.9609, 0.2125], ["Al", 0.6795, 0.8407, 0.5724], ["N", 0.575, 0.5697, 0.7082], ["O", 0.8436, 0.6837, 0.1425], ["La", 0.0996, 0.8748, 0.8577], ["O", 0.2598, 0.5274, 0.8917], ["O", 0.2699, 0.3833, 0.3939], ["La", 0.9733, 0.3408, 0.314], ["Al", 0.0771, 0.6945, 0.3509], ["O", 0.9658, 0.7709, 0.4177], ["O", 0.8457, 0.8996, 0.255], ["N", 0.6312, 0.7117, 0.2819], ["La", 0.141, 0.3579, 0.7883], ["O", 0.0521, 0.7426, 0.2086], ["La", 0.7676, 0.0821, 0.1701], ["La", 0.0226, 0.5845, 0.0034], ["Al", 0.7962, 0.5303, 0.1486], ["O", 0.6808, 0.6694, 0.9151], ["La", 0.6521, 0.7642, 0.1012], ["O", 0.5967, 0.191, 0.1116], ["O", 0.632, 0.1129, 0.3297], ["N", 0.6421, 0.5328, 0.1096], ["O", 0.1336, 0.0931, 0.9039], ["Al", 0.9003, 0.9083, 0.3971], ["La", 0.2846, 0.286, 0.2141], ["La", 0.2281, 0.2031, 0.5309], ["N", 0.6836, 0.3251, 0.6706], ["La", 0.7987, 0.651, 0.3942], ["La", 0.5073, 0.5529, 0.2633], ["O", 0.0797, 0.5492, 0.3901], ["La", 0.1257, 0.8727, 0.5671], ["O", 0.9436, 0.7336, 0.8445], ["Al", 0.0211, 0.6476, 0.7423], ["N", 0.5382, 0.9148, 0.4746], ["N", 0.6528, 0.4064, 0.8965], ["Al", 0.2502, 0.0825, 0.8134], ["N", 0.7767, 0.9324, 0.4872], ["O", 0.2474, 0.0249, 0.4256], ["La", 0.9052, 0.428, 0.6221], ["N", 0.9471, 0.9226, 0.7047], ["O", 0.3803, 0.5311, 0.1018], ["O", 0.3581, 0.005, 0.8795], ["N", 0.9865, 0.9089, 0.0563], ["N", 0.7082, 0.8203, 0.7255], ["N", 0.4105, 0.2591, 0.5446], ["Al", 0.7134, 0.5311, 0.961], ["N", 0.4803, 0.3274, 0.2924], ["N", 0.4583, 0.7567, 0.8143], ["O", 0.4082, 0.1034, 0.2107], ["O", 0.2797, 0.2097, 0.7392], ["O", 0.9583, 0.2876, 0.7539], ["Al", 0.4231, 0.2519, 0.6988], ["Al", 0.5924, 0.4219, 0.7557], ["Al", 0.6487, 0.175, 0.6947], ["La", 0.4294, 0.9177, 0.6963], ["N", 0.1915, 0.7739, 0.0089], ["O", 0.6728, 0.9588, 0.0319], ["Al", 0.5285, 0.1877, 0.2484], ["La", 0.5244, 0.3712, 0.033], ["O", 0.7456, 0.497, 0.5126], ["Al", 0.1237, 0.8483, 0.1219], ["O", 0.5198, 0.4793, 0.4699], ["Al", 0.271, 0.4599, 0.0236], ["O", 0.1437, 0.725, 0.7192], ["O", 0.1987, 0.7641, 0.3993], ["O", 0.8372, 0.4803, 0.2808], ["Al", 0.6095, 0.7048, 0.786], ["La", 0.6749, 0.3129, 0.468], ["O", 0.6747, 0.1256, 0.5549], ["Al", 0.9196, 0.8113, 0.161], ["O", 0.4452, 0.3815, 0.7669], ["N", 0.6428, 0.7042, 0.5144], ["La", 0.0422, 0.1073, 0.0742], ["O", 0.3337, 0.7857, 0.5915], ["O", 0.864, 0.1223, 0.9903], ["O", 0.513, 0.1386, 0.743], ["O", 0.876, 0.2885, 0.4739], ["La", 0.3624, 0.5983, 0.7204], ["O", 0.3259, 0.3178, 0.0243], ["O", 0.4524, 0.8624, 0.1186], ["O", 0.4192, 0.7213, 0.3691], ["Al", 0.6481, 0.0209, 0.4508], ["La", 0.4838, 0.0316, 0.0217], ["Al", 0.1803, 0.4761, 0.4805], ["N", 0.0108, 0.0103, 0.4365], ["N", 0.8578, 0.4807, 0.0126], ["O", 0.1405, 0.4425, 0.0944], ["La", 0.3694, 0.7196, 0.9971], ["O", 0.9088, 0.207, 0.1991], ["O", 0.7591, 0.1129, 0.7743], ["La", 0.3682, 0.9281, 0.3082]]}, "structure_after_r2scan": {"lattice_angstrom": [[12.175, -0.006, -0.282], [-0.006, 11.317, 0.211], [-0.282, 0.211, 11.918]], "sites_fractional": [["O", 0.0204, 0.498, 0.8075], ["La", 0.8889, 0.0907, 0.6029], ["O", 0.1168, 0.1849, 0.2571], ["La", 0.7932, 0.9369, 0.8949], ["O", 0.286, 0.5628, 0.5317], ["O", 0.9244, 0.6567, 0.6353], ["Al", 0.5452, 0.7763, 0.4124], ["Al", 0.4192, 0.3631, 0.4459], ["La", 0.8242, 0.2809, 0.865], ["Al", 0.1212, 0.0449, 0.3329], ["Al", 0.8697, 0.7835, 0.7063], ["Al", 0.3048, 0.7034, 0.4732], ["Al", 0.6189, 0.5595, 0.5642], ["N", 0.125, 0.3669, 0.5893], ["O", 0.2126, 0.0069, 0.6876], ["O", 0.1539, 0.954, 0.2098], ["Al", 0.6803, 0.8443, 0.5694], ["N", 0.5845, 0.5681, 0.7091], ["O", 0.8144, 0.707, 0.1763], ["La", 0.0821, 0.8827, 0.8577], ["O", 0.2694, 0.5061, 0.8702], ["O", 0.272, 0.3754, 0.3984], ["La", 0.967, 0.3336, 0.3177], ["Al", 0.0679, 0.6894, 0.3518], ["O", 0.9626, 0.7723, 0.4111], ["O", 0.8679, 0.9329, 0.2496], ["N", 0.6049, 0.7268, 0.2837], ["La", 0.1402, 0.34, 0.7879], ["O", 0.0383, 0.7304, 0.2068], ["La", 0.7555, 0.0969, 0.1626], ["La", 0.0393, 0.5788, 0.0081], ["Al", 0.7979, 0.544, 0.1664], ["O", 0.6926, 0.6852, 0.9184], ["La", 0.6288, 0.7647, 0.1004], ["O", 0.5865, 0.2044, 0.1134], ["O", 0.6334, 0.1223, 0.3277], ["N", 0.6489, 0.5373, 0.1143], ["O", 0.1347, 0.1066, 0.8997], ["Al", 0.9053, 0.9222, 0.3965], ["La", 0.2804, 0.2852, 0.2138], ["La", 0.2371, 0.1873, 0.5465], ["N", 0.6899, 0.3166, 0.681], ["La", 0.7848, 0.6689, 0.3946], ["La", 0.4998, 0.5544, 0.2595], ["O", 0.0791, 0.5374, 0.3926], ["La", 0.1173, 0.8636, 0.5723], ["O", 0.941, 0.727, 0.8414], ["Al", 0.0223, 0.6411, 0.7503], ["N", 0.5425, 0.9193, 0.4884], ["N", 0.6833, 0.4136, 0.9013], ["Al", 0.2478, 0.0767, 0.8166], ["N", 0.7772, 0.9283, 0.4732], ["O", 0.2528, 0.0403, 0.4036], ["La", 0.9177, 0.4284, 0.6075], ["N", 0.9582, 0.9169, 0.6936], ["O", 0.3926, 0.5508, 0.0762], ["O", 0.3413, 0.9764, 0.8834], ["N", 0.9761, 0.899, 0.0466], ["N", 0.7203, 0.8184, 0.7193], ["N", 0.414, 0.2588, 0.5638], ["Al", 0.7346, 0.5422, 0.9715], ["N", 0.4747, 0.3291, 0.3041], ["N", 0.4723, 0.7575, 0.8033], ["O", 0.4096, 0.1029, 0.2051], ["O", 0.2998, 0.2095, 0.76], ["O", 0.9561, 0.2673, 0.7325], ["Al", 0.435, 0.2478, 0.7157], ["Al", 0.6125, 0.4187, 0.7637], ["Al", 0.6517, 0.1607, 0.6954], ["La", 0.431, 0.9198, 0.6833], ["N", 0.1755, 0.7616, 0.0124], ["O", 0.6569, 0.9674, 0.028], ["Al", 0.5237, 0.1939, 0.2474], ["La", 0.537, 0.3881, 0.0188], ["O", 0.7451, 0.497, 0.5191], ["Al", 0.1088, 0.8377, 0.1188], ["O", 0.5201, 0.4795, 0.4746], ["Al", 0.291, 0.4564, 0.0103], ["O", 0.1406, 0.7253, 0.7371], ["O", 0.1883, 0.7608, 0.3989], ["O", 0.834, 0.4858, 0.2998], ["Al", 0.6195, 0.7063, 0.7841], ["La", 0.6737, 0.3148, 0.4682], ["O", 0.6755, 0.1211, 0.5567], ["Al", 0.9123, 0.8184, 0.1666], ["O", 0.4743, 0.3718, 0.7926], ["N", 0.6412, 0.7051, 0.5121], ["La", 0.0273, 0.1071, 0.0747], ["O", 0.3231, 0.7883, 0.5907], ["O", 0.8541, 0.1154, 0.9885], ["O", 0.524, 0.1235, 0.755], ["O", 0.8695, 0.2812, 0.4735], ["La", 0.3812, 0.5829, 0.7188], ["O", 0.3517, 0.3129, 0.0332], ["O", 0.4382, 0.871, 0.1046], ["O", 0.4077, 0.7254, 0.3775], ["Al", 0.6496, 0.0232, 0.4461], ["La", 0.4737, 0.0507, 0.0136], ["Al", 0.1842, 0.4645, 0.4818], ["N", 0.0196, 0.0204, 0.4403], ["N", 0.8715, 0.5096, 0.0415], ["O", 0.17, 0.4336, 0.0852], ["La", 0.3526, 0.7494, 0.9704], ["O", 0.8987, 0.2168, 0.1887], ["O", 0.7636, 0.0948, 0.7732], ["La", 0.3508, 0.9239, 0.2873]]}, "run_times": ["r²SCAN and HSE06 on the channel's crystal in our DFT code (4 atoms): 11 s on 16 vCPUs (Intel Xeon).", "melt, quench and vibrations of the glass with PET-MAD, 6 runs (106 atoms): 1,598 to 2,016 s each on 4 vCPUs (AMD EPYC).", "r²SCAN relaxation of the glass in our DFT code, 6 runs (106 atoms): 234 to 486 s each on 16 vCPUs (AMD EPYC).", "levels of the glass in our DFT code, once with HSE06 and twice with dielectric-dependent PBE0, 6 runs (106 atoms): 245 to 659 s each on 16 vCPUs (AMD EPYC, Intel Xeon).", "melt and quench of the insulator on the channel with PET-MAD, 10 runs (291 atoms): 1,149 to 1,602 s each on 16 vCPUs (AMD EPYC).", "r²SCAN relaxation of the stack in our DFT code, 10 runs (381 atoms): 429 to 1,952 s each on 16 vCPUs (AMD EPYC, Intel Xeon)."]}